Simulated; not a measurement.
{"formula": "CuPSe4", "space_group": "C2/c", "property": "dielectric response", "method": {"name": "r²SCAN perturbation theory for the field, and r²SCAN+rVV10 finite displacements for the vibrations, at 0 K", "program": "dft", "known_error": "In our tests against measurements, in r²SCAN, electronic permittivities over 5, in transition metals' compounds, were typically 16% too high (12 crystals), and static ones under 20 in those compounds were 13% off (10, mostly measured at room temperature)."}, "notes": ["In our tests on crystals that have gaps under 1.5 eV and no Pb or Bi, the electronic permittivity was up to 40% off.", "Our six compounds of Cu had electronic permittivities 15 to 38% too high.", "The indices and the reflectance, at normal incidence, hold well below the gap and above the vibrations, and the polarisability is by Clausius and Mossotti's relation. A single permittivity is a mean over directions, and the single index and the reflectance follow from the mean electronic permittivity. The principal indices are listed lowest first, and the birefringence is their spread.", "Tensors have x along a and y in the plane of a and b, and a Born tensor is that of the atom at its site's listed position, with a row for each direction of the field. An element's sites are numbered in the structure's order.", "The listed frequencies are harmonic, at Γ and transverse, with each degenerate set given once. Stability away from Γ wasn't calculated.", "The remaining notes are on the crystal's structure and ground state.", "r²SCAN+rVV10 puts Cu's and Ag's filled d levels too high, so such a compound's gap is typically 0.6 to 1.1 eV too narrow, and can close."], "caution": "Some of these results are doubtful; see the notes after them.", "structure": {"cell": {"a": 12.777, "b": 9, "c": 5.842, "beta": 105.59}, "sites": [["Cu", "4c", 0.25, 0.25, 0], ["P", "4e", 0, 0.7482, 0.25], ["Se", "8f", 0.0992, 0.3743, 0.0601], ["Se", "8f", 0.1354, 0.1288, 0.6717]], "relaxed_in": "r²SCAN+rVV10", "starting_structure": "a calculated one from the Alexandria database"}, "values": {"static_permittivity": 11.4, "electronic_permittivity": 9.03, "ionic_permittivity": 2.42, "refractive_index": 3.0, "principal_refractive_indices": [2.549, 2.757, 3.603], "birefringence": 1.054, "reflectance_below_the_gap": 0.251, "electronic_polarisability_Å3_per_formula_unit": 28.1, "static_permittivity_tensor": [[17.6, 0, 4.43], [0, 8.16, 0], [4.43, 0, 8.54]], "electronic_permittivity_tensor": [[12.3, 0, 1.99], [0, 7.6, 0], [1.99, 0, 7.17]], "born_charges_e": [{"site": "Cu", "mean": 0.11, "tensor": [[0.43, 0.42, 0.02], [-0.05, -0.18, -0.03], [0.05, -0.22, 0.09]]}, {"site": "P", "mean": 2.56, "tensor": [[5.3, 0, 2.01], [0, 1.11, 0], [2.7, 0, 1.27]]}, {"site": "Se1", "mean": -0.7, "tensor": [[-1.64, 0.13, -0.14], [0.16, -0.26, 0.28], [-0.6, 0.3, -0.19]]}, {"site": "Se2", "mean": -0.64, "tensor": [[-1.23, -0.12, -0.88], [-0.19, -0.2, 0.43], [-0.77, 0.4, -0.49]]}], "infrared_active_frequencies_cm-1": [46, 53, 56, 74, 106, 110, 110, 135, 143, 146, 234, 282, 286, 292, 293, 423, 426, 461], "permittivity_that_each_adds": [0.45, 0.03, 0.04, 0.02, 0.02, 0.01, 0.03, 0.04, 0.08, 0.98, 0.0, 0.12, 0.0, 0.02, 0.0, 0.02, 0.01, 0.54], "other_optical_frequencies_cm-1": [43, 51, 53, 73, 108, 113, 128, 160, 161, 187, 188, 237, 417, 438, 472], "highest_polar_longitudinal_frequency_cm-1": 492}, "ground_state": {"method": "r²SCAN+rVV10", "program": "dft", "energy_above_hull_meV_per_atom": 45, "magnetic_order": "none"}, "notes_on_the_results": {"notes": ["The least direct gap is only 0.83 eV in r²SCAN+rVV10, whose gaps are usually too narrow, so the electronic permittivity and the figures that grow with it may be too large. In our tests r²SCAN's ε∞ was 7% above measurement in GaAs, but 29% in Cu₂O, whose band edge has d states.", "Of the 2.42 that the ions add to the mean permittivity, 0.98 comes from the vibration at 146 cm⁻¹ (kinetic energy 85% Se and 11% P), 0.54 from that at 461 cm⁻¹ (80% P and 18% Se) and 0.45 from that at 46 cm⁻¹ (99% Se). The polar vibrations' mean frequency, weighted by what each adds and taken over inverse squares, is 89 cm⁻¹.", "The lowest optical vibration's kinetic energy is 97% Se, and the highest one's 83% P and 17% Se.", "The structure's symmetry forbids piezoelectricity.", "The remaining notes are on the crystal's structure and ground state.", "The crystal's relaxation began in space group P-1 with 12 atoms in the primitive cell, and ended within 0.03 Å of the higher symmetry of space group C2/c."]}, "run_times": {"this_property": ["r²SCAN+rVV10 finite-difference Γ-point phonons with their ground state (12 atoms, 72 k-points): 4.3 min on 16 vCPUs (Intel Xeon).", "r²SCAN DFPT permittivity and Born charges with their ground state (12 atoms, 72 k-points, further k-points of its own for the field's response): 3.6 min on 16 vCPUs (Intel Xeon).", "Together these used 2.1 vCPU-hours."]}}